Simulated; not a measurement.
{"formula": "BaPd(PO4)2", "space_group": "R-3", "property": "orbital make-up of the electronic states", "method": {"name": "r²SCAN, with Löwdin's projections of the states", "program": "our DFT code", "known_error": "In our tests on 61 crystals, our DFT code and VASP agreed within 0.05 eV on a centre and 1 point on a share nine times in ten, but another choice of orbitals often changes a share by 10 to 60% of itself, and typically moves a centre by 0.1 eV, or by 0.3 for an early metal's d and 0.7 for a metal's p."}, "notes": ["Our DFT code projects the states on free atoms' orbitals, made orthogonal by Löwdin's method, and our own script averages over energy, so counts and shares are approximate.", "A shell's centre is the mean energy of the middle 80% of its filled states, over all its element's atoms, and its marks are the means around their 10% and 90% points. Its count includes its share of the bonds, so a formally empty shell has one too.", "What a shell has below the lowest energy that is counted, as in the 2s bands of N, O and F, is left out, so its count can be short.", "Energies are from the valence-band top, and states are counted down to −12 eV, or −17 for Ba 5p. A shell may have gaps between its marks, so its centre is a mean and needn't be a level. Weight in a distant band can pull a mark far out, and the centre too.", "The shares of the highest filled and the lowest empty state are means over any states that are degenerate with them. Those within 0.3 eV can differ, since a flatter band nearby can outweigh that state.", "The rest of the states lies in shells that aren't named, such as most elements' outer s, or in no orbital, as between the atoms. Most metals' empty p shells aren't projected on, so their neighbours' counts and shares take in part of that weight.", "The empty d shell of Ba is projected on for the shares, and not for the counts.", "The d shell of Ba is wide enough to take in part of the neighbours' states, so its weight in the filled states can be too high.", "These states are calculated without spin–orbit coupling, which would split Ba 5p.", "The remaining notes are on the crystal's structure and ground state.", "In our tests on compounds of Rh, Ir, Pd, Pt or Au with oxygen or a halogen, the gap in r²SCAN was typically 30 to 50% narrower than HSE06's, which may itself be too wide."], "values": {"filled_shells": {"Ba 5p": {"electrons_per_atom": 6.0, "centre_eV": -10.23, "lower_mark_eV": -10.3, "upper_mark_eV": -9.4}, "Pd 4d": {"electrons_per_atom": 7.8, "centre_eV": -3.54, "lower_mark_eV": -7.1, "upper_mark_eV": -0.6}, "P 3p": {"electrons_per_atom": 1.1, "centre_eV": -4.98, "lower_mark_eV": -7.0, "upper_mark_eV": -2.2}, "O 2p": {"electrons_per_atom": 5.0, "centre_eV": -2.86, "lower_mark_eV": -6.7, "upper_mark_eV": -0.4}}, "shares_within_0.3_eV_of_the_valence_band_top_percent": {"O 2p": 80, "Pd 4d": 17, "Ba 5d": 1, "the rest": 2}, "shares_within_0.3_eV_of_the_conduction_band_bottom_percent": {"O 2p": 44, "Pd 4d": 44, "P 3p": 2, "Ba 5d": 1, "the rest": 10}, "shares_of_the_highest_filled_state_percent": {"O 2p": 77, "Pd 4d": 21, "the rest": 2}, "shares_of_the_lowest_empty_state_percent": {"Pd 4d": 45, "O 2p": 41, "P 3p": 2, "Ba 5d": 1, "the rest": 11}}, "structure": {"cell": {"a": 4.775, "c": 23.017}, "sites": [["Ba", "3a", 0, 0, 0], ["Pd", "3b", 0, 0, 0.5], ["P", "6c", 0, 0, 0.2383], ["O", "6c", 0, 0, 0.3044], ["O", "18f", 0.0143, 0.3653, 0.8853]], "relaxed_in": "r²SCAN", "starting_structure": "a calculated one from the Alexandria database"}, "ground_state": {"method": "r²SCAN", "program": "our DFT code", "energy_above_hull_meV_per_atom": 2, "magnetic_order": "none"}, "notes_on_the_results": {"notes": ["The highest energy at which Ba 5p holds most of the states is −10.07 eV, and the next band begins 1.40 eV above that."]}, "run_times": {"this_property": ["Our DFT code, r²SCAN single point with density of states, 2 runs (12 atoms, 6×6×6 k-mesh, 14×14×14 k-mesh for the density of states): 21 to 24 s each on 16 vCPUs (AMD EPYC).", "Of these, the runs added for the analysis of the shells (methods run: r²SCAN) used 5.6 vCPU-minutes.", "Of these, the runs added for the analysis of the band edges (methods run: r²SCAN) used 6.4 vCPU-minutes.", "A calculation may also rest on runs that weren't added for it."]}}